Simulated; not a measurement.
{"formula": "CsGdZnTe3", "space_group": "Cmcm", "property": "relaxed structure and ground state", "method": {"name": "r²SCAN+D3", "program": "dft", "in_general": "The crystal is relaxed with density functional theory in a plane-wave PAW code, using r²SCAN+D3, with spin. That is r²SCAN, a meta-GGA functional, with the D3(BJ) correction for dispersion forces. DFT starts from a learned potential's guess (PET-MAD or PET-OMat) where that lies near the starting structure, and from the starting structure too where the guess goes far. A few collinear magnetic orders are tried wherever a moment survives, and the relaxation keeps the starting symmetry unless such an order lowers it. All this is at 0 K, for perfectly ordered crystals, without zero-point energy, spin–orbit coupling or a Hubbard U. D3 adds an attraction between pairs of atoms, whose strength goes by their elements and their numbers of neighbours. It is used with Becke–Johnson damping and without its three-body term. D4 has one, but its pair terms differ too, since they depend on charges and have other fitted numbers. In the binding between layers, chains or molecules, that difference outweighed the triples in about half of 38 crystals that we compared. For some elements the pairs' strength can change abruptly with the number of neighbours, which put steps of up to 75 meV per atom in the energies of their measured crystals as we scaled the cells. Such steps turned up with Cr, Mn, Fe, Co, Ni, Ge, Mo, Tc, Ru, Pd, In, Sn, W, Re, Tl and Pb, though seldom with some of them.", "caveats": ["Spin–orbit coupling, which is left out, may narrow this gap. In our tests on 257 tellurides, pooled over methods from PBE and r²SCAN to hybrids and G₀W₀, it took 0.2 eV off the gap in the median, and up to 0.6."]}, "values": {"volume_Å3_per_atom": 36.15, "density_g_per_cm3": 5.65, "formation_energy_eV_per_atom": -1.293, "band_gap_eV": 1.83, "least_direct_gap_eV": 1.83, "magnetic_order": "antiferromagnetic", "net_spin_moment_μB_per_formula_unit": 0.0, "largest_atomic_spin_moment_μB": 7.02}, "structure": {"cell": {"a": 4.414, "b": 16.771, "c": 11.72}, "sites": [["Cs", "4c", 0, 0.2561, 0.25], ["Gd", "4a", 0, 0, 0], ["Zn", "4c", 0, 0.5398, 0.25], ["Te", "4c", 0, 0.9418, 0.25], ["Te", "8f", 0, 0.3766, 0.5596]], "relaxed_in": "r²SCAN+D3", "starting_structure": "a measured one from the Crystallography Open Database", "before_relaxation": {"space_group": "Cmcm", "cell": {"a": 4.416, "b": 16.715, "c": 11.699}, "sites": [["Cs", "4c", 0, 0.2562, 0.25], ["Gd", "4a", 0, 0, 0], ["Zn", "4c", 0, 0.54, 0.25], ["Te", "4c", 0, 0.9411, 0.25], ["Te", "8f", 0, 0.3762, 0.5584]]}}, "measured": ["Measured at 153 K: a = 4.416 Å, b = 16.715 Å and c = 11.699 Å (Yao et al., Inorganic Chemistry, 2004; COD 4312032). The relaxed volume is 0.5% larger. In the measured cell, the relaxed fractional coordinates put every atom within 0.02 Å of its measured place."], "notes_on_the_results": {"notes": ["Relaxed CsGdZnTe₃: space group Cmcm, 12 atoms in the primitive cell, 36.15 Å³ per atom, 5.65 g/cm³", "Neighbours: Cs has 8 Te (2 at 3.82, 4 at 3.85 and 2 at 4.15 Å). Gd has 6 Te (2 at 3.09 and 4 at 3.11 Å) [GdTe₆ octahedron]. Zn has 4 Te (2 at 2.64 and 2 at 2.75 Å) [ZnTe₄ tetrahedron, angles 107 to 116°]. Te1 has 2 Zn at 2.75 Å (107° apart), 2 Gd at 3.09 Å and 2 Cs at 3.82 Å. Te2 has 1 Zn at 2.64 Å, 2 Gd at 3.11 Å and 3 Cs (2 at 3.85 and 1 at 4.15 Å). The shortest Gd–Zn distance is 3.73 Å.", "Formation energy: −1.293 eV per atom, from bcc Cs (space group Im-3m), ferromagnetic hcp Gd (space group P6_3/mmc), hcp Zn (space group P6_3/mmc) and trigonal Te (space group P3_121).", "Magnetism: antiferromagnetic, with no net moment. Spins are opposed in all of the Gd–Gd pairs at 4.41 Å and in all at 5.86 Å. The spins form alternating (112) layers, 3.5 Å apart. The pairs that Te bridges at over 140° are Gd–Te–Gd at 5.86 Å (143°), all opposed. The moments within atomic spheres, whose radii are about 0.4 of each atom's shortest bond and so grow with it, are Gd ±7.02 μB.", "This is the lowest state found from nine collinear starts. On the structure relaxed from parallel spins, rougher runs with fewer k-points give the states these energies in meV per Gd, by the share of Gd–Gd pairs that are opposed: this order (all at 4.41 Å, all at 5.86 Å and half at 8.67 Å), −2.6; none at 4.41 Å, all at 5.86 Å and none at 8.67 Å, −1.6; none at 4.41 Å, all at 5.86 Å and all at 8.67 Å, −1.6; all at 4.41 Å, half at 5.86 Å and half at 8.67 Å, −1.6; parallel, 0. With the full k-points, and relaxed only where that promised a gain, this state lies 2.0 meV per Gd below parallel spins. This order promised next to none, so its structure is the one to which the parallel start relaxed. The list leaves out further states, from −0.8 up.", "Band gap (r²SCAN+D3): 1.83 eV, direct. That is in the zone of the magnetic cell, which is twice as large as the crystal's primitive cell and folds its bands. Spin–orbit coupling, which is left out, may narrow this gap. In our tests on 257 tellurides, pooled over methods from PBE and r²SCAN to hybrids and G₀W₀, it took 0.2 eV off the gap in the median, and up to 0.6."]}, "run_times": {"this_calculation": ["r²SCAN+D3 single point, 11 runs (spin-polarised): from 22 s (12 atoms, 20 k-points, light settings) to 94 s (24 atoms, 12 k-points, light settings) on 4 vCPUs (Intel Xeon), summing to 9.3 min.", "r²SCAN+D3 single point, 2 runs (24 atoms, 12 k-points, spin-polarised, light settings): 11 to 19 s each on 16 vCPUs.", "r²SCAN+D3 relaxation, 4 runs (spin-polarised): from 15 s (12 atoms, 120 k-points, 4 steps) to 28 s (24 atoms, 72 k-points, 2 steps) on 16 vCPUs (AMD EPYC), summing to 84 s.", "r²SCAN+D3 single point with band energies, 2 runs (24 atoms, 72 k-points, spin-polarised): 43 s (bands at 16 k-points) and 55 s (bands at 54 k-points) on 16 vCPUs (AMD EPYC).", "s-dftd3, D3 dispersion energies at several volumes (12 atoms): 1 s on 4 vCPUs (Intel Xeon).", "Together these used 94 vCPU-minutes."]}}